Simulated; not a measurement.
{"reaction": "[GaMe3]2 → 2 GaMe3", "what": "Splitting the dimer of trimethylgallium (TMGa), in the gas", "ligands": {"Me": "methyl"}, "about": "Each species is calculated as one uncharged molecule in vacuum, in its lowest form found, whatever its form in a real solid, liquid or vapour. Molecules are chosen to fill series, and some have never been made.", "series": ["Splitting the dimer of MMe3, in the gas", "Splitting the dimer of GaMe2Z, in the gas", "Splitting the dimer of GaZ3, in the gas"], "method": {"program": "The DFT code, in Gaussian basis sets, with all electrons and scalar relativity (X2C).", "structures": "Shapes, conformers and spins were searched with the learned potential OrbMol-v2. The lowest few of each spin were then relaxed in PBE0-D3(BJ), which also gave the harmonic vibrations. That used x2c-TZVPPall on C and H, and the energies' basis on other atoms.", "energies": "Single points on those structures, each with a search for lower electronic states, in x2c-TZVPPall (quadruple zeta from K on) with added diffuse functions, and with no counterpoise correction. Open shells are unrestricted, and so is a singlet where that lowers it. Each species has the spin that is lowest in ωB97M-V, which is the main method. ωB97M(2) is a double hybrid.", "CCSD(T)": "On restricted Hartree–Fock orbitals, in x2c-TZVPPall, plus MP2's change on going to x2c-QZVPPall with added diffuse functions. Hf to Hg instead have cc-pwCVTZ-PP and cc-pwCVQZ-PP, with core potentials. The valence is correlated, with any shells just under it, and the rest is frozen. It isn't extrapolated to a complete basis.", "thermal_terms": "An ideal gas at 1 bar, of rigid rotors with PBE0-D3(BJ)'s unscaled harmonic vibrations. The entropy of modes under about 100 cm⁻¹ is damped by Grimme's formula. Only one conformer counts, so entropies and free energies of floppy molecules are rough. All the methods share these terms, and the spin–orbit shift.", "charges_and_bond_orders": "Intrinsic charges and spin populations come from the DFT code's own form of intrinsic atomic orbitals, and bond orders are Wiberg–Mayer indices in similar orbitals.", "spin_orbit_coupling": "Only degenerate radicals' first-order lowering is counted, from their PBE0 orbitals, or for a free atom from the DFT code's built-in PBE atom."}, "check_against_measurements": "On 20 measured enthalpies of splitting dimers (halides of Li, Na, K, Al, Ga, In, Sn and Fe, and Al2Me6), ωB97M-V is off by a mean of 5 kJ/mol (3.1%), and passes the marks that were set beforehand. Its changes between like molecules are 14% off, and 28 of the 28 clear ones have the right sign. The other methods' mean errors are PBE0-D3(BJ) 3.7%, r²SCAN-D4 3.7%, ωB97M(2) 2.9%, CCSD(T) 1.5% on 12. CCSD(T)'s leaves out 2 cases with a free Cu atom or opposed spins, withheld by a rule made after this check showed that such values can be far off.", "check_of_the_search": "Of 139 random reactions that were searched again, with 2.5 times the effort and other random starts, 0 of 263 species and 2 of 32 saddles came out over 4 kJ/mol lower. The largest fall in a barrier was 41 kJ/mol (13%). The reaction enthalpies moved by a mean of 0.1 kJ/mol (0.04%). That leaves out 1 whose repeat hadn't ended.", "products_less_reactants": {"enthalpy_at_298_K_kJ_per_mol": {"ωB97M-V": 23.0, "PBE0-D3(BJ)": 27.3, "r²SCAN-D4": 33.3, "ωB97M(2)": 24.3, "CCSD(T)": 28.2}, "agreement": "The 5 values agree on its sign. They span 10 kJ/mol, or 44% of ωB97M-V's.", "its_parts_kJ_per_mol": {"ωB97M-V electronic energy": 30.7, "spin–orbit shift": 0.0, "PBE0-D3(BJ) zero-point energy": -10.1, "heating to 298 K": 2.5}, "PBE0-D3(BJ)_entropy_at_298_K_J_per_mol_K": 191, "ωB97M-V_Gibbs_energy_at_1_bar_kJ_per_mol": {"298 K": -34, "500 K": -71, "700 K": -105}, "D3(BJ)_dispersion's_part_of_PBE0's_value_kJ_per_mol": 25.0}, "ceilings_on_the_rate": {"method": "A rough ceiling, as no path was searched: the equilibrium constant, times the rate at which the two products would rejoin if every collision of hard spheres 5 Å across did so, and at most kT/h. A barrier to rejoining, a change of spin or the need to line up makes the real rate lower, perhaps by powers of ten. It's the forward rate alone, in the high-pressure limit, so a small molecule at a reactor's pressure can be far slower, and a surface far faster. The rates aren't checked against measurements, and an error of 10 kJ/mol changes one 8-fold at 300 °C. The methods share their entropies, whose error can be tenfold too, and isn't in the spread.", "200 °C": "In every method it's at the cap that kT/h sets, 10^13.0 per s, so the energies don't limit it.", "300 °C": "In every method it's at the cap that kT/h sets, 10^13.1 per s, so the energies don't limit it.", "400 °C": "In every method it's at the cap that kT/h sets, 10^13.1 per s, so the energies don't limit it."}, "species": [{"species": "[GaMe3]2", "name": "trimethylgallium dimer", "formula": "C6H18Ga2", "spin": "singlet", "starts_relaxed": {"by the learned potential": 40, "by DFT, until clearly higher": 4}, "in_PBE0-D3(BJ)": {"bonds_to_the_centre": [{"ligand": "Me", "count": 2, "binds": "bridging", "distances_Å": {"Ga–C": [2.188, 2.203]}, "sum_of_those_bonds'_orders": 0.91, "ligand's_intrinsic_charge_e": -0.24}, {"ligand": "Me", "count": 4, "distances_Å": {"Ga–C": 1.959}, "bond_order": 0.89, "relaxed_force_constant_N_per_m": 234, "ligand's_intrinsic_charge_e": -0.3}], "angles_degrees": {"C–Ga–C": [102, 103, 107, 108, 109, 126]}, "distance_between_the_centres_Å": 2.559, "bond_order_between_the_centres": 0.24, "centre's_charge_e": {"intrinsic": 0.83, "Bader": 1.33}, "dipole_moment_D": 0.07, "highest_filled_level_eV": -7.45, "orbital_gap_eV": 7.06, "zero_point_energy_kJ_per_mol": 568.3, "entropy_at_298_K_J_per_mol_K": 535, "strongest_harmonic_infrared_bands_[cm⁻¹,km/mol]": [[297, 94], [541, 70], [638, 164], [756, 85], [770, 155]], "atoms_Å": "Ga 0.000 0.000 0.000; C 0.331 1.531 -1.549; H 0.304 1.659 -2.637; H -0.684 1.820 -1.255; H 1.027 2.261 -1.138; C 0.654 0.895 1.615; H 0.043 1.770 1.846; H 1.687 1.224 1.489; H 0.613 0.223 2.474; C -1.791 -0.758 -0.261; H -1.906 -1.189 -1.256; H -2.557 0.010 -0.135; H -1.987 -1.543 0.472; Ga 1.460 -0.264 -2.085; C 1.478 -1.581 -0.320; H 0.796 -2.144 0.328; H 1.750 -2.327 -1.075; H 2.369 -1.336 0.256; C 3.309 0.380 -2.141; H 4.000 -0.445 -2.323; H 3.587 0.857 -1.199; H 3.441 1.108 -2.943; C 0.512 -1.190 -3.531; H -0.506 -1.455 -3.242; H 1.034 -2.108 -3.810; H 0.457 -0.559 -4.421"}}, {"species": "GaMe3", "name": "trimethylgallium (TMGa)", "formula": "C3H9Ga", "spin": "singlet", "starts_relaxed": {"by the learned potential": 16, "by DFT, until clearly higher": 1}, "in_PBE0-D3(BJ)": {"bonds_to_the_centre": [{"ligand": "Me", "count": 3, "distances_Å": {"Ga–C": 1.963}, "bond_order": 0.87, "relaxed_force_constant_N_per_m": 228, "ligand's_intrinsic_charge_e": -0.32}], "angles_degrees": {"C–Ga–C": [119, 120, 121]}, "centre's_charge_e": {"intrinsic": 0.96, "Bader": 1.32}, "dipole_moment_D": 0.02, "highest_filled_level_eV": -7.41, "orbital_gap_eV": 6.9, "zero_point_energy_kJ_per_mol": 279.1, "entropy_at_298_K_J_per_mol_K": 363, "strongest_harmonic_infrared_bands_[cm⁻¹,km/mol]": [[578, 88], [742, 48], [769, 67], [778, 57], [1222, 43]], "atoms_Å": "Ga 0.000 0.000 0.000; C -1.648 0.258 -1.034; H -2.503 -0.160 -0.495; H -1.580 -0.283 -1.982; H -1.853 1.307 -1.251; C 1.175 1.512 0.440; H 2.030 1.514 -0.244; H 1.577 1.424 1.451; H 0.670 2.474 0.342; C 0.517 -1.806 0.576; H 0.737 -1.819 1.646; H -0.250 -2.553 0.368; H 1.435 -2.108 0.063"}}], "notes_on_the_results": {"remarks": ["The dimer is bridged by 2 Me."]}, "run_times": ["search over shapes, conformers and spins, with the learned potential OrbMol-v2, 2 runs (13 to 26 atoms): 19 to 130 s each on 4 vCPUs (AMD EPYC, Intel Xeon).", "PBE0-D3(BJ) relaxations and vibrations, in the DFT code (26 atoms): 601 s on 16 vCPUs (AMD EPYC).", "single points in four functionals, with PBE0's charges and bond orders, in the DFT code (26 atoms): 118 s on 16 vCPUs (AMD EPYC).", "PBE0-D3(BJ) relaxations and vibrations, in the DFT code (13 atoms): 44 s on 4 vCPUs (AMD EPYC).", "single points in four functionals, with PBE0's charges and bond orders, in the DFT code (13 atoms): 55 s on 4 vCPUs (AMD EPYC).", "CCSD(T) in a triple-zeta basis, and MP2 in a quadruple-zeta one, in the DFT code (26 atoms): 28 s on one H200.", "CCSD(T) in a triple-zeta basis, and MP2 in a quadruple-zeta one, in the DFT code (13 atoms): 19 s on 16 vCPUs (AMD EPYC)."]}